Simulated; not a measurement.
{"formula": "MnPd", "space_group": "P4/mmm", "property": "dilute substitutional solute", "of": {"solute": "V"}, "method": {"name": "r²SCAN supercell, relaxed in a fixed cell and corrected for its strain", "program": "dft", "known_error": "In pure non-magnetic metals, plain r²SCAN missed 22 measured heats of solution by 0.13 eV on average and up to 0.5, 32 changes of volume by 0.6 Å³ and up to 3.8, with transition metals' the worst, and 18 bindings with a vacancy by 0.07 eV and up to 0.2, and all three heats at saturation were 0.3 to 0.7 eV too high; no compound was checked; no magnet was checked in this functional."}, "notes": ["One atom of V took the place of one of Mn or Pd in an antiferromagnetic supercell of 64 atoms that repeats every 10.8 Å, and the atoms were relaxed in the fixed cell. Each of two unlike sites was calculated.", "The remaining notes are on the crystal's structure and ground state.", "r²SCAN can give a metal moments that are too large, or that the real one lacks, and can choose the wrong order.", "r²SCAN's large moments on Mn made several metals' volumes over 5% too large in our tests."], "caution": "The crystal's structure or ground state is in some doubt; see the notes after the results.", "values": {"replaces": "Mn", "heat_of_solution_from_its_element_eV": -0.35, "chemical_potential_of_the_replaced_atom_for_that_heat_from_its_element_eV": -0.74, "heat_of_solution_at_saturation_eV": -0.18, "change_of_volume_Å3_per_solute_atom": 0.2, "solute_moment_μB": 2.5}, "structure": {"cell": {"a": 2.847, "c": 3.626}, "sites": [["Mn", "1a", 0, 0, 0], ["Pd", "1d", 0.5, 0.5, 0.5]], "relaxed_in": "r²SCAN", "starting_structure": "a calculated one from the Materials Project"}, "ground_state": {"method": "r²SCAN", "program": "dft", "energy_above_hull_meV_per_atom": 0, "magnetic_order": "antiferromagnetic"}, "notes_on_the_results": {"notes": ["Its heat of solution on Mn is −0.35 eV, counted from bcc V (space group Im-3m), so dissolving it gives off heat. That is for the growth of the host that favours the solute most, with a chemical potential, counted from the element at 0 K, of −0.74 eV for Mn, in equilibrium with solid Mn₇Pd₉ from the Materials Project. The heat would be 0.78 eV on Pd, in the growth that favours each. So those differences needn't be site preferences. The V prefers the site of Mn to that of Pd by 1.87 eV where the host is grown poorest in Mn, and the site of Mn to that of Pd by 0.39 eV where it is poorest in Pd. At saturation the heat on Mn is −0.18 eV, with chemical potentials, counted from the elements at 0 K, of −0.10 eV for V and −0.67 eV for Mn, in equilibrium with solid VPd₂ from the Materials Project and solid V₃Pd₂ from OQMD. That heat depends on how stable solid V₃Pd₂ really is, for which only a predicted structure was used. With little or no cost even then, it may dissolve far beyond the dilute limit, or form a compound that isn't listed.", "With the V on Mn, relaxing moves the nearest atoms: 8 Pd by 0.04 Å outwards; 4 Mn by 0.09 Å inwards. The V stays on the site, and as nearest neighbours has 8 Pd at 2.75 Å and 4 Mn at 2.76 Å. By the cell's stress and the host's bulk modulus, each atom of V would hardly change the crystal's volume, by 0.2 Å³. The V has a moment of 2.50 μB. A real solute's may fluctuate or be screened, which this calculation can't show, and its size and heat depend on it. The cell has a net moment of 0.17 μB, against the solute's.", "On Pd the V would change the volume by +1.1 Å³, has a moment of 2.39 μB, and has 8 Mn at 2.66 to 2.78 Å and 4 Pd at 2.83 Å.", "No site between the atoms was calculated. Each cell was relaxed again after the V had been pushed 0.3 Å off its place, so that no symmetry could hold it. That gained no more than 0.02 eV. A lower form may still have been missed. Zero-point motion and the entropy of vibrations are left out.", "The remaining notes are on the crystal's structure and ground state.", "The crystal's relaxation began in space group Pm-3m with 2 atoms in the primitive cell, and didn't keep that symmetry.", "Against the structure on which the magnetic orders were first compared, the lowest one's relaxation strains the crystal by up to 15.3%."]}, "run_times": {"this_property": ["Choice of a supercell: 4 s on 16 vCPUs (AMD EPYC).", "r²SCAN single point (4 atoms, 2,304 k-points, spin-polarised): 18 s on 4 vCPUs (AMD EPYC).", "r²SCAN single point, 2 runs (4 atoms, 2,304 k-points, spin-polarised): 16 to 17 s each on 4 vCPUs (AMD EPYC).", "r²SCAN single point, 6 runs (64 atoms, spin-polarised): from 28 s (16 k-points) to 4.8 min (144 k-points) on 16 vCPUs, summing to 11 min.", "r²SCAN relaxation in a fixed cell, 7 runs (64 atoms, 16 k-points, spin-polarised): from 36 s (4 steps) to 3.4 min (6 steps) on 16 vCPUs (AMD EPYC), summing to 10 min.", "Together these used 5.7 vCPU-hours.", "Its runs, timed or not, include those on the perfect crystal, but not any shared ones behind its elements' energies and its competing phases."]}}